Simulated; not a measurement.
{"formula": "NiMnSe2", "space_group": "P-3m1", "property": "lattice thermal conductivity", "of": {"temperature_K": 600}, "method": {"name": "the phonons' Boltzmann equation with three-phonon, four-phonon and isotope scattering but none by spins, and wave-like tunnelling between branches, on forces from r²SCAN", "program": "The DFT code, phono3py 4.13 and FourPhonon 1.3, with our own scripts for the force constants", "known_error": "In our test of r²SCAN near 300 K on 7 crystals with such strongly damped phonons, it was typically a factor of 1.4 from the measured value, and mostly too low. None of those was a metal or a magnet, or held hydrogen."}, "notes": ["The crystal is taken as perfectly ordered, and any mixing of its elements on one kind of site, as in a solid solution, would usually lower the conductivity, and greatly if their masses differ widely.", "The conductivity is a mean over directions, for the perfect lattice as it is at 0 K, whether or not that survives to this temperature.", "The force constants were fitted to the forces in 108 randomly displaced supercells, with Born charges found by perturbation theory with PBEsol+U, on the crystal as relaxed in that, with a U of 3.9 eV on Mn and 6.2 eV on Ni.", "The forces are those of the ferrimagnetic state that was calculated, at 0 K. Heat that the spins carry is left out, and so is their scattering of phonons. That scattering would lower the lattice's part, above all where the spins are disordered. In our test at 300 K, MnF₂, MnO and MnTe, and NiO and Fe₂O₃ with a U, came out at 0.7 to 1.4 times their measured conductivities, but Cr₂O₃ at 3.4 times.", "The strongest bonds set the cubic forces' share, which says little of a loosely held atom.", "The carriers' medians are weighted by the heat that each mode carries, and that of the free path needn't be the product of the other two. These medians follow whichever modes still carry the heat, so more scattering can raise them.", "Branches are counted from the lowest at each wavevector.", "The phonons' mesh has 3,971 wavevectors, and a listed mode's share of the heat is that of all its equivalent wavevectors together. The modes nearest Γ also stand for the longer waves that the mesh misses, so their shares, and those of the lowest frequencies, depend on the mesh. The four-phonon rates are sampled at random, so the lifetime and share of a mode that is scattered mostly that way can be far off.", "Tunnelling between branches is in the conductivity, and is left out of the shares of the heat and of the medians.", "The heat capacity and the diffusivity too are the vibrations' alone.", "Wavevectors q are in the reciprocal axes of the conventional cell.", "The remaining notes are on the crystal's structure and ground state.", "r²SCAN's large moments can open a gap in a chalcogenide or pnictide of Fe, Co or Ni that is really a metal, as FeSe is, though a real gap may also be over twice as wide.", "r²SCAN can choose the wrong magnetic order, or give one to a crystal that really has none."], "caution": "Some of these results are doubtful; see the notes after them.", "values": {"conductivity_W_per_m_K": 1.8, "conductivity_by_axis_W_per_m_K": {"a": 1.8, "b": 1.8, "c": 2.0}, "isotopically_pure_conductivity_W_per_m_K": 1.8, "conductivity_in_100_nm_grains_W_per_m_K": 1.7, "conductivity_by_axis_within_one_100_nm_grain_W_per_m_K": {"a": 1.6, "b": 1.6, "c": 1.7}, "frequency_below_which_heat_is_carried_in_100_nm_grains_cm-1": {"50%": 90, "90%": 153}, "percent_of_heat_by_the_lowest_three_branches_in_100_nm_grains": 63, "lattice_thermal_diffusivity_mm2_per_s": 0.8, "isochoric_heat_capacity_MJ_per_m3_K": 2.3, "heat_carriers": {"median_free_path_nm": 3.4, "median_speed_km_per_s": 2.3, "median_lifetime_ps": 1.5, "percent_of_heat_capacity_that_carries_half_the_heat": 4.1}, "frequency_below_which_heat_is_carried_cm-1": {"50%": 84, "90%": 150}, "percent_of_heat_by_frequency_cm-1": {"0 to 20": 7, "20 to 40": 15, "40 to 60": 12, "60 to 80": 14, "80 to 100": 14, "100 to 120": 13, "120 to 140": 11, "140 to 160": 8, "160 to 180": 4, "over 180": 3}, "percent_of_heat_by_branch": {"1": 15, "2": 23, "3": 28, "4": 6, "5": 11, "6": 5, "7 to 12": 11}, "modes_that_carry_the_most_heat": [{"branch": 3, "at": "q = (0, 0, 1/11)", "equivalent_wavevectors": 2, "frequency_cm-1": 24, "speed_km_per_s": 4.6, "lifetime_ps": 48, "percent_of_heat": 3.4}, {"branch": 3, "at": "q = (1/19, 0, 0)", "equivalent_wavevectors": 6, "frequency_cm-1": 25, "speed_km_per_s": 4.5, "lifetime_ps": 15, "percent_of_heat": 3.0}, {"branch": 2, "at": "q = (1/19, 0, 1/11)", "equivalent_wavevectors": 6, "frequency_cm-1": 19, "speed_km_per_s": 2.5, "lifetime_ps": 35, "percent_of_heat": 1.9}, {"branch": 2, "at": "q = (0, 1/19, 1/11)", "equivalent_wavevectors": 6, "frequency_cm-1": 19, "speed_km_per_s": 2.5, "lifetime_ps": 33, "percent_of_heat": 1.8}, {"branch": 2, "at": "q = (1/19, 0, 0)", "equivalent_wavevectors": 6, "frequency_cm-1": 13, "speed_km_per_s": 2.4, "lifetime_ps": 23, "percent_of_heat": 1.4}, {"branch": 3, "at": "q = (1/19, 1/19, 0)", "equivalent_wavevectors": 6, "frequency_cm-1": 43, "speed_km_per_s": 4.4, "lifetime_ps": 6.6, "percent_of_heat": 1.0}, {"branch": 3, "at": "q = (1/19, 0, 1/11)", "equivalent_wavevectors": 6, "frequency_cm-1": 33, "speed_km_per_s": 4.4, "lifetime_ps": 5.0, "percent_of_heat": 0.8}, {"branch": 3, "at": "q = (0, 1/19, 1/11)", "equivalent_wavevectors": 6, "frequency_cm-1": 33, "speed_km_per_s": 4.4, "lifetime_ps": 4.8, "percent_of_heat": 0.8}], "heat_capacity_weighted_anharmonic_linewidth_percent_of_frequency": 5.6, "that_linewidth_without_four_phonon_scattering_percent": 3.5, "cubic_forces_at_classical_thermal_displacements_percent_of_harmonic": 30, "four_phonon_percent_of_heat_carrying_phonons_scattering": 22, "tunnelling_percent_of_conductivity": 14}, "structure": {"cell": {"a": 3.727, "c": 5.924}, "sites": [["Ni", "1a", 0, 0, 0], ["Mn", "1b", 0, 0, 0.5], ["Se", "2d", "1/3", "2/3", 0.2335]], "relaxed_in": "r²SCAN", "starting_structure": "a calculated one from the Alexandria database"}, "ground_state": {"method": "r²SCAN", "program": "dft", "energy_above_hull_meV_per_atom": 12, "magnetic_order": "ferrimagnetic"}, "notes_on_the_results": {"notes": ["The conductivity would be 37% higher without four-phonon scattering, and 1% higher in the relaxation-time approximation.", "Our own correction for the longest sound waves, which phono3py's mesh samples poorly, gives 5% of the conductivity.", "The grains' walls are taken to scatter every phonon. The conductivity in grains includes 0.25 W/(m K) of tunnelling, which was calculated again with the walls' scattering added to the modes' widths. The values by axis within one grain include tunnelling.", "Tunnelling isn't calculated again for the mean values without four-phonon scattering and with one isotope of each element, but is held at 0.25 W/(m K).", "By the fitted force constants, the lowest optical mode at Γ is 111 cm⁻¹, moving the atoms mostly perpendicular to c, with 63% of its kinetic energy on Mn and 36% on Ni; and the lowest mode of the waves that double the cell, at A, is 62 cm⁻¹, moving the atoms mostly perpendicular to c, with 52% of its kinetic energy on Se and 48% on Ni. A mode can be low because its atoms are heavy, so these shares needn't show which atom is held most loosely.", "At 600 K its phonons are strongly damped. Heat then also shifts their frequencies, which is left out, and can change the value by a third or more.", "A separate calculation of its harmonic spectrum, by frozen waves, found no imaginary mode at its own wavevectors."]}, "run_times": {"this_property": ["Drawing of randomly displaced supercells: 1 s on 4 vCPUs (AMD EPYC).", "r²SCAN single point, 112 runs (spin-polarised): from 16 s (16 atoms, 49 k-points) to 94 s (32 atoms, 80 k-points) on 16 vCPUs (AMD EPYC), summing to 70 min.", "PBEsol+U single point, 3 runs (4 atoms, spin-polarised): from 6 s (144 k-points) to 11 s (700 k-points) on 4 vCPUs (AMD EPYC), summing to 27 s.", "PBEsol+U relaxation (4 atoms, 288 k-points, spin-polarised, 5 steps): 10 s on 4 vCPUs (AMD EPYC).", "PBEsol+U single point with band energies, 5 runs (4 atoms, 700 k-points, spin-polarised): from 8 s (bands at 15 k-points) to 12 s (bands at 58 k-points) on 4 vCPUs (AMD EPYC), summing to 50 s.", "PBEsol+U DFPT permittivity and Born charges with their ground state (4 atoms, 450 k-points, 1,176-point k-mesh for the density and further k-points of its own for the field's response, spin-polarised): 31 s on 16 vCPUs (AMD EPYC).", "phono3py and FourPhonon, phonon Boltzmann transport with three-phonon scattering and randomly sampled four-phonon processes, after a fit of force constants to given forces (4 atoms, 3,971 three-phonon q-points): 3.3 min on 16 vCPUs (AMD EPYC).", "Together these used 20 vCPU-hours."]}}